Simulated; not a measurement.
{"formula": "ScPdAg2", "space_group": "Pmmn", "property": "plasma frequency and Fermi velocity", "method": {"name": "r²SCAN", "program": "The DFT code and BoltzTraP2 26.3.1", "known_error": "In our tests on 28 metals, its plasma frequencies missed the measured ones by 13% in the median and were mostly too high, most of all in the magnets Fe and FeSn, at 1.7 and 2.6 times the measured."}, "notes": ["BoltzTraP2 interpolated the bands from 250 irreducible k-points. The sums over the Fermi surface are at 300 K, without spin–orbit coupling. The plasma frequency is Drude's, unscreened. All electrons are taken to have one mean free path λ, which isn't calculated. Correlations that make electrons heavier are left out."], "structure": {"origin_choice": 2, "cell": {"a": 4.811, "b": 5.487, "c": 5.218}, "sites": [["Sc", "2a", 0.25, 0.25, 0.1309], ["Pd", "2b", 0.25, 0.75, 0.1515], ["Ag", "4e", 0.25, 0.5021, 0.6462]], "relaxed_in": "r²SCAN", "starting_structure": "a calculated one from the Alexandria database"}, "values": {"plasma_frequency_eV": 4.67, "rms_fermi_velocity_1e5_m_per_s": 5.88, "resistivity_times_mean_free_path_1e-16_ohm_m2": 14.5, "lowest_plasma_frequency_eV": 3.9, "highest_plasma_frequency_eV": 5.13, "resistivity_times_mean_free_path_along_best_axis_1e-16_ohm_m2": 12.1, "resistivity_times_mean_free_path_along_worst_axis_1e-16_ohm_m2": 19.4}, "ground_state": {"method": "r²SCAN", "program": "dft", "energy_above_hull_meV_per_atom": 6, "magnetic_order": "none"}, "notes_on_the_results": {"notes": ["The plasma frequency is 5.13 eV along a, 4.90 along b and 3.90 along c, with a root mean square of 4.67. On their own k-mesh, these sums have 0.42 states per eV and atom at the Fermi level.", "The resistivity times λ is 12.1 × 10⁻¹⁶ Ω m² along a, 13.6 along b and 19.4 along c, with a harmonic mean of 14.5."]}, "run_times": {"this_property": ["r²SCAN single point with band energies (8 atoms, 336 k-points, bands at 100 k-points): 13 s on 4 vCPUs (AMD EPYC).", "r²SCAN single point with band energies, 2 runs (8 atoms, 336 k-points): 11 s (bands at 250 k-points) and 13 s (bands at 320 k-points) on 16 vCPUs (AMD EPYC).", "BoltzTraP2, band interpolation and Boltzmann transport, 2 runs (8 atoms, 6 bands): 5 s (100 irreducible k-points) and 6 s (250 irreducible k-points) on 4 vCPUs (AMD EPYC).", "Together these used 8.0 vCPU-minutes."]}}